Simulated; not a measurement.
{"property": "capture of carriers at a defect's level", "host": "zinc-blende CdTe", "formula": "CdTe", "space_group": "F-43m", "defect": "Os on a site of Cd", "symbol": "Os_Cd", "level": "(+2/+1)", "series": ["Capture at the levels of Os_Cd in zinc-blende CdTe", "Capture at the (+2/+1) level of Os_Cd in zinc-blende CdTe, alone and with a neighbouring defect", "Capture at the (+2/+1) level of defects on a site of Cd in zinc-blende CdTe", "Capture at the (+2/+1) level of Os on a cation's site, in several hosts"], "method": "Every value is calculated by DFT, and not measured, in our plane-wave PAW DFT code. Each is under its method's name: the screened hybrid HSE06; DD-r²SCAN, which is r²SCAN with a share of 1/ε∞ = 0.133 of unscreened exact exchange; the middle-range hybrid HISS; or plain r²SCAN, whose gap is too narrow. The cell has 216 sites, on r²SCAN's lattice, with one mean-value k-point and smooth cutoffs centred on 330 eV (HSE06 and HISS) and 540 eV (DD-r²SCAN and r²SCAN). The defect's runs and the band edges take large frozen cores for Cd and Te. Each charge's start came from a search of many sites, shapes and spins in r²SCAN and HSE06. HSE06 relaxed those starts. To find two states that a downhill path joins, one charge's structure is then given the other charge and relaxed. Each method relaxed both states at those spins, and followed each along the line through the minima, with closed shells kept unpolarised. Lower electronic states were searched for at both minima's structures, and not at the other points. The points take a looser SCF tolerance than the default, which moved a test's energy by under 0.2 meV. Where the carrier leaves its orbital on the defect, the difference of the two curves is extended as a straight line. Levels have Kumagai and Oba's correction (Phys. Rev. B 89, 195205), and count from that method's own band edges. The ions beyond the cell are added, as a second vibration that a point charge displaces, to the relaxation energies, Huang–Rhys factors, light, barriers and cross-sections. Cross-sections follow Alkauskas, Yan and Van de Walle (Phys. Rev. B 90, 075202), on each method's anharmonic curves. All take HSE06's electron–phonon coupling with the bands within 26 meV of the edge, uncorrected for the cell's charge, and a point charge's Sommerfeld factor at HSE06's harmonic mean mass. That analysis is by our own code. There is no spin–orbit coupling, dispersion term, vibrational entropy or narrowing of the gap by vibrations.", "lab_check": {"result": "This kind missed most of the marks that were set before it was compared with measurements. Only its levels passed. The figures are HSE06's, mostly for Si, Ge and GaN, and no gate oxide or silicon nitride was checked.", "levels": "Passed in HSE06 and DD-r²SCAN, and missed in the other two. 55 of 57 were found, and missed by 0.13 eV on average (10% of the gap), and by up to 0.67. DD-r²SCAN's missed by 0.13, HISS's by 0.18 and r²SCAN's by 0.28. Differences within a host missed by 0.14 eV, which is 90% of their mean size, though those over 0.2 eV had the right sign in 93% of pairs. The only three in oxides (Ga₂O₃ and ZnO) were all about 0.4 eV too shallow (34 to 71% of their depth). HSE06's gaps of GaN and AlN are 8% too narrow, and the other hybrids' 5 to 16% too wide. Oxides' gaps may be further off.", "relaxation_energies": "Missed. 20 were too large by 0.17 eV on average (53% of the measured mean), as an offset and not a factor, and the other hybrids' were larger still. In GaN about 0.07 eV of that comes from how the measured ones are defined. Changes within a host were good to 28%, and those over 0.1 eV had the right sign in 96% of pairs. Ten phonon energies were 37% too low, largely as they leave out the ions beyond the cell.", "light": "Missed. All 16 energies were too low, by 0.45 eV on average (17%; DD-r²SCAN's missed by 12% and HISS's by 11%) and by up to 1.3 in ZnO, though changes over 0.2 eV within a host all had the right sign. Ten widths in GaN were within 11% on average, but their order was unreliable.", "cross_sections": "Missed badly. 30 of 44 got a value. The 16 that release under three times their relaxation energy were off by a median factor of 10, and by up to 10⁵. The other 14 were off by a median factor of about 6,000, and by up to 10¹⁰ or more, nearly all too low, as were all 7 at attractive centres.", "barriers": "Missed. The cross-sections' own had a value for only 11, which missed by 0.02 eV on average, or as much as their size. Of the 16 classical barriers on the curves, 8 were under 0.1 eV, and the rest were 0.12 to 2.3 eV. So a high barrier or a small cross-section here doesn't show that the real capture is slow."}, "known_error": "A random sample, of 69 levels of 25 defects, was repeated in HSE06 in a cell about twice as large, at one k-point. In gaps over 2 eV the levels moved by 0.3% of the gap on average, the relaxation energies by 1.5% of their mean and the barriers by 5% of theirs. In narrower gaps those were 1.3%, 7% and 27%, the last mostly in a few cases. Cross-sections typically moved under twofold, but at worst by over 10⁵ (in Ge). By the later, fuller set of those repeats, about one in nine distances between the minima, and one in seven Huang–Rhys factors, moved by 10% or more. Searching 26 crossings in all coordinates changed their barriers by about 20% of their mean, and lowered 5 by over 0.1 eV. In a small cell, VASP's HSE06 repeated 172 sums of the two relaxation energies to 0.3% of their mean in the wider gaps, and to 0.5% in the narrower. In one more it ended in another electronic state, and was 55% higher. A barrier that rests on an extended curve is rough. Searching 47 defects again, with three times the random moves, found a state that was over 0.1 eV lower at 5 of their 154 stable charges (3%), all in oxides.", "definitions": "Q is the mass-weighted distance along the straight line from the higher charge's minimum (x = 0) to the lower's (x = 1). A charge's relaxation energy is its energy at the other's structure above its own minimum. Its phonon energy is from the cell's curvature along Q about that minimum, and its Huang–Rhys factor counts the phonons in its relaxation. A barrier on the curves is the least classical energy at which the two states meet, with the carrier at its band's edge. Tunnelling or a crossing off the line can make a real activation energy far lower, and a repulsive centre's field adds to it. Marcus's is (released − λ)²/4λ, for the mean relaxation energy λ, where the two are within twofold. A capture is inverted if it releases more than the final charge's relaxation energy. Light's energies are vertical ones, between the level and that band's edge. They're given where they lie in the gap and both charges keep the carrier on the defect, and don't show that it glows. A width is at half height, for a Gaussian. It takes one vibration along the line for all those in the cell, and so is narrower than they would give wherever soft and stiff ones both take part. A cross-section is for direct capture by many phonons alone, into one final structure, and is the coefficient over √(3kT/m), with the density-of-states mass. It leaves out capture through excited or hydrogen-like states, other vibrations, Auger capture and light, so a real one can be far larger. The carrier is taken to be in its band, though many oxides trap holes by themselves. A host's atom between the sites, with an empty site beside it, has sometimes just swung aside by about 1 Å, with its bonds whole. A small v is a vacancy.", "band_gap_eV": {"HSE06": 1.51, "DD-r²SCAN": 1.8, "HISS": 1.85, "r²SCAN": 1.17}, "level_above_valence_band_eV": {"HSE06": 0.45, "DD-r²SCAN": 0.54, "HISS": 0.43, "r²SCAN": 0.33}, "distance_between_the_minima_u½Å": {"HSE06": 5.53, "DD-r²SCAN": 5.33, "HISS": 5.46, "r²SCAN": 4.96}, "longest_move_of_an_atom_Å": {"HSE06": 0.18, "DD-r²SCAN": 0.18, "HISS": 0.18, "r²SCAN": 0.16}, "part_of_each_relaxation_energy_from_ions_beyond_the_cell_eV": 0.04, "states": [{"charge": 2, "net_spin_μB": 0, "structure_in_HSE06": "One Os lies on a 4-fold site of Cd, with 4 Te at 2.55 Å.", "relaxation_energy_eV": {"HSE06": 0.28, "DD-r²SCAN": 0.28, "HISS": 0.32, "r²SCAN": 0.22}, "phonon_energy_meV": {"HSE06": 8, "DD-r²SCAN": 8, "HISS": 9, "r²SCAN": 8}, "Huang_Rhys_factor": {"HSE06": 32.0, "DD-r²SCAN": 31.0, "HISS": 34.0, "r²SCAN": 25.0}}, {"charge": 1, "net_spin_μB": 1, "structure_in_HSE06": "One Os lies on a 4-fold site of Cd, with 4 Te at 2.58 to 2.60 Å.", "relaxation_energy_eV": {"HSE06": 0.28, "DD-r²SCAN": 0.28, "HISS": 0.33, "r²SCAN": 0.22}, "phonon_energy_meV": {"HSE06": 8, "DD-r²SCAN": 9, "HISS": 9, "r²SCAN": 8}, "Huang_Rhys_factor": {"HSE06": 30.0, "DD-r²SCAN": 29.0, "HISS": 33.0, "r²SCAN": 24.0}}], "electron_capture": {"reaction": "Os_Cd(+2) + e⁻ → Os_Cd(+1)", "centre": "attractive", "energy_released_eV": {"HSE06": 1.06, "DD-r²SCAN": 1.26, "HISS": 1.42, "r²SCAN": 0.84}, "barrier_rests_on_an_extended_curve_in": "HSE06, DD-r²SCAN, HISS and r²SCAN", "barrier_on_the_curves_eV": {"HSE06": 0.7, "DD-r²SCAN": 1.03, "HISS": 1.11, "r²SCAN": 0.48}, "Marcus's_barrier_eV": {"HSE06": 0.55, "DD-r²SCAN": 0.87, "HISS": 0.92, "r²SCAN": 0.43}, "emitted_light_eV": {"HSE06": 0.78, "DD-r²SCAN": 0.98, "HISS": 1.09, "r²SCAN": 0.62}, "its_width_at_0_K_eV": {"HSE06": 0.11, "DD-r²SCAN": 0.11, "HISS": 0.12, "r²SCAN": 0.11}, "absorbed_light_that_frees_the_carrier_eV": {"HSE06": 1.34, "DD-r²SCAN": 1.54, "HISS": 1.74, "r²SCAN": 1.06}, "doubts_on_the_cross_section": "In HSE06 the capture releases over three times its relaxation energy, where one vibration gives far too little, and other routes usually take over. An attractive centre often captures much faster through its hydrogen-like states.", "direct_multiphonon_cross_section_at_300_K_cm²": {"HSE06": "under 1e-24", "DD-r²SCAN": "under 1e-24", "HISS": "under 1e-24", "r²SCAN": 3.4e-22}, "in_HSE06": {"coupling_eV_per_u½Å": 0.001, "coupling_taken_at": "Os_Cd(+1)", "Sommerfeld_factor_at_300_K": 9.5}}, "hole_capture": {"reaction": "Os_Cd(+1) + h⁺ → Os_Cd(+2)", "centre": "repulsive", "energy_released_eV": {"HSE06": 0.45, "DD-r²SCAN": 0.54, "HISS": 0.43, "r²SCAN": 0.33}, "barrier_on_the_curves_eV": {"HSE06": 0.03, "DD-r²SCAN": 0.07, "HISS": 0.01, "r²SCAN": 0.02}, "Marcus's_barrier_eV": {"HSE06": 0.03, "DD-r²SCAN": 0.06, "HISS": 0.01, "r²SCAN": 0.01}, "emitted_light_eV": {"HSE06": 0.17, "DD-r²SCAN": 0.26, "HISS": 0.11, "r²SCAN": 0.11}, "its_width_at_0_K_eV": {"HSE06": 0.12, "DD-r²SCAN": 0.12}, "absorbed_light_that_frees_the_carrier_eV": {"HSE06": 0.73, "DD-r²SCAN": 0.82, "HISS": 0.76, "r²SCAN": 0.56}, "doubts_on_the_cross_section": "The coupling is that of one of several orbitals of nearly the same energy, so the carrier's own may differ.", "direct_multiphonon_cross_section_at_300_K_cm²": {"HSE06": 3e-16, "DD-r²SCAN": 7.9e-17, "HISS": 4.5e-16, "r²SCAN": 4.2e-16}, "its_range_among_the_hybrids_in_decades": 0.8, "in_HSE06": {"coupling_eV_per_u½Å": 0.005, "coupling_taken_at": "Os_Cd(+2)", "Sommerfeld_factor_at_300_K": 0.038, "coefficient_at_300_K_cm³_per_s": 3.9e-09, "cross_section_cm²": {"150 K": 5.9e-17, "450 K": 5.1e-16}, "its_activation_energy_near_300_K_eV": 0.04}}, "agreement_between_methods": {"the_level_lies": {"in the gap's lower half": "HSE06, DD-r²SCAN, HISS and r²SCAN"}, "the_lower_barrier_on_the_curves_is": {"the hole's": "HSE06, DD-r²SCAN, HISS and r²SCAN"}, "the_electron's_capture_is": {"inverted": "HSE06, DD-r²SCAN, HISS and r²SCAN"}, "the_hole's_capture_is": {"inverted": "HSE06, DD-r²SCAN, HISS and r²SCAN"}, "range_of_λ_among_the_hybrids_as_percent_of_its_mean": 16}, "atoms_in_HSE06": {"orbital_that_takes_the_carrier": "By Löwdin's projections at x = 0.5 and one k-point, which can make like atoms differ, it has 44% on Os1 (mostly d), 16% on Te1 (mostly p) and 12% on Te2 (mostly p), and 3% on the half of the atoms that is furthest from the defect.", "bonds_and_near_distances_that_change_most_Å_from_+2_to_+1": ["Te1–Cd5 2.998 → 2.901", "Cd1–Te2 2.995 → 2.900", "Cd4–Te1 2.997 → 2.927", "Te1–Cd6 2.997 → 2.927", "Cd3–Te3 2.994 → 2.927", "Cd2–Te4 2.994 → 2.927"], "columns": "atom | place at x = 0, in Å from the defect's middle | move to x = 1, in Å | moments at x = 0 and 1, in μB | Bader charges likewise", "nearest_atoms": ["Os1 | 0.00 0.00 0.00 | -0.01 0.13 -0.01 | 0.00 0.65 | 0.02 0.04", "Te1 | -1.47 1.47 -1.47 | -0.13 -0.03 -0.12 | 0.00 0.07 | -0.34 -0.45", "Te2 | 1.47 1.48 1.47 | 0.11 -0.06 0.11 | 0.00 0.06 | -0.34 -0.43", "Te3 | 1.47 -1.47 -1.48 | -0.02 0.03 0.03 | 0.00 0.03 | -0.34 -0.36", "Te4 | -1.48 -1.47 1.47 | 0.03 0.03 -0.02 | 0.00 0.03 | -0.34 -0.36", "Cd1 | 3.28 -0.07 3.28 | 0.06 0.01 0.06 | 0.00 0.02 | 0.62 0.61", "Cd2 | 0.07 -3.28 3.28 | -0.02 0.07 -0.05 | 0.00 0.01 | 0.62 0.62", "Cd3 | 3.28 -3.28 0.07 | -0.04 0.07 -0.02 | 0.00 0.01 | 0.62 0.62", "Cd4 | -3.29 3.29 0.07 | 0.02 -0.05 -0.07 | 0.00 0.00 | 0.62 0.62", "Cd5 | -3.29 -0.07 -3.29 | -0.07 0.02 -0.07 | 0.00 0.02 | 0.62 0.61", "Cd6 | 0.07 3.29 -3.29 | -0.07 -0.05 0.02 | 0.00 0.00 | 0.62 0.62"]}, "curves_in_HSE06": {"columns": "x | Q in u½Å | the cell's energy in eV above its own minimum, of Os_Cd(+2) | of Os_Cd(+1). Brackets mark a point that the curve leaves out, as one charge's electrons are changing their state there or before it, and a dash one that wasn't obtained.", "points": ["-3.48 | -19.26 | 2.622 | –", "-2.54 | -14.07 | 1.398 | –", "-1.64 | -9.08 | 0.591 | –", "-0.78 | -4.29 | 0.135 | (0.521)", "0.00 | 0.00 | 0.000 | 0.240", "0.25 | 1.38 | 0.014 | 0.140", "0.50 | 2.76 | 0.058 | 0.063", "0.75 | 4.15 | 0.132 | 0.016", "1.00 | 5.53 | 0.236 | 0.000", "1.74 | 9.62 | 0.724 | 0.149", "2.47 | 13.67 | 1.468 | 0.613", "3.20 | 17.70 | (2.410) | 1.407", "3.96 | 21.91 | – | 2.601"]}, "host_crystal": {"primitive_cell_Å": ["3.2787 -3.2787 0.0000", "-3.2787 0.0000 -3.2787", "3.2787 3.2787 0.0000"], "supercell_matrix": [[-3, -6, -3], [-3, 0, 3], [-3, 0, -3]], "nearest_image_Å": 19.7, "means_over_directions_in_r²SCAN": {"optical_permittivity": 7.52, "static_permittivity": 10.7, "mean_longitudinal_optical_phonon_meV": 20}, "masses_of_one_band_and_valley_in_HSE06": {"electron": {"density_of_states": 0.097, "harmonic_mean": 0.097}, "hole": {"density_of_states": 0.79, "harmonic_mean": 0.22}}}, "run_times": ["HSE06 relaxation and search for lower electronic states in our DFT code, 3 runs (216 atoms): 81 to 130 s each on one H100.", "HSE06 in our DFT code: both charges' relaxations, the points of both curves, and the searches for lower electronic states (216 atoms): 698 s on one H100.", "HSE06 relaxation of the perfect supercell, and band edges in the primitive cell, in our DFT code (216 atoms): 21 s on one H100.", "HSE06 electron–phonon couplings with the band edges in our DFT code (216 atoms): 354 s on one H100.", "DD-r²SCAN in our DFT code: both charges' relaxations, the points of both curves, and the searches for lower electronic states (216 atoms): 1,901 s on one H100.", "DD-r²SCAN relaxation of the perfect supercell, and band edges in the primitive cell, in our DFT code (216 atoms): 25 s on one H100.", "HISS in our DFT code: both charges' relaxations, the points of both curves, and the searches for lower electronic states (216 atoms): 844 s on one H100.", "HISS relaxation of the perfect supercell, and band edges in the primitive cell, in our DFT code (216 atoms): 27 s on one H100.", "r²SCAN in our DFT code: both charges' relaxations, the points of both curves, and the searches for lower electronic states (216 atoms): 7,829 s on 32 vCPUs (AMD EPYC 9755).", "r²SCAN relaxation of the perfect supercell, and band edges in the primitive cell, in our DFT code (216 atoms): 107 s on 32 vCPUs (Intel Xeon)."]}